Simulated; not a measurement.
{"formula": "ZrPTe", "space_group": "P4/nmm", "property": "electric field gradients and quadrupole couplings", "method": {"name": "r²SCAN+rVV10", "program": "dft", "known_error": "In our tests on 74 crystals, 83 quadrupole couplings of various elements lay typically 10% from the measured ones, and within 25% four times in five, though small ones can be far off."}, "notes": ["The gradients are for atoms at rest. Vzz is the tensor's principal value of largest size. A coupling is the size of eQVzz/h, for the isotope's tabulated quadrupole moment Q (Stone, IAEA, INDC(NDS)-0833, 2021).", "Spin–orbit coupling is left out, which can move the gradients at and beside Te. In our tests it moved some heavy elements' by next to nothing, and Bi's in Bi₂Se₃ by over half."], "caution": "Some of these results are doubtful; see the notes after them.", "values": {"sites": {"Zr": {"Vzz_1e21_V_per_m2": -0.02}, "P": {"Vzz_1e21_V_per_m2": -9.31, "asymmetry": 0.0}, "Te": {"Vzz_1e21_V_per_m2": -2.4, "asymmetry": 0.0}}}, "structure": {"origin_choice": 2, "cell": {"a": 3.712, "c": 9.931}, "sites": [["Zr", "2c", 0.25, 0.25, 0.1943], ["P", "2a", 0.75, 0.25, 0], ["Te", "2c", 0.25, 0.25, 0.661]], "relaxed_in": "r²SCAN+rVV10", "starting_structure": "a calculated one from the Alexandria database"}, "ground_state": {"method": "r²SCAN+rVV10", "program": "dft", "energy_above_hull_meV_per_atom": 9, "magnetic_order": "none"}, "notes_on_the_results": {"notes": ["At Zr, a coarser mesh of k-points changes the gradient by 168%.", "At P and Te, a coarser mesh of k-points may change the gradient by up to a quarter, or by 0.04 × 10²¹ V/m² where it is small.", "At Zr the asymmetry comes out as 0.00, with Vzz along c, and 91Zr's coupling and highest NQR line as 0.093 and 0.028 MHz. Only Vzz is given as a value, and it shows only that the gradient is near zero, since in a metal so small a one may be mostly the k-mesh's noise."]}, "run_times": {"this_property": ["r²SCAN+rVV10 single point with electric field gradients (6 atoms, 2,890 k-points): 9 s on 16 vCPUs (AMD EPYC).", "r²SCAN+rVV10 single point with electric field gradients (6 atoms, 1,352 k-points): 14 s on 4 vCPUs (AMD EPYC).", "Together these used 3.3 vCPU-minutes."]}}